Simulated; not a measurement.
{"formula": "C13H8Br3NO", "space_group": "P-1", "property": "electric field gradients and quadrupole couplings", "method": {"name": "r²SCAN+rVV10", "program": "dft", "known_error": "In our tests on 74 crystals, 83 quadrupole couplings of various elements lay typically 10% from the measured ones, and within 25% four times in five, though small ones can be far off."}, "notes": ["The gradients are for atoms at rest. Vzz is the tensor's principal value of largest size. A coupling is the size of eQVzz/h, for the isotope's tabulated quadrupole moment Q (Stone, IAEA, INDC(NDS)-0833, 2021). A site's number counts its element's sites in the structure's order.", "Our tests had no ²H, and no ¹⁴N in a molecule. Where water or a CH₃, NH₃ or NH₄ group turns, a measured coupling is an average, and can be far smaller.", "The remaining notes are on the crystal's structure and ground state.", "In a crystal of molecules, the gap in r²SCAN+rVV10 was typically 35 to 45% narrower than by G₀W₀ in our tests."], "caution": "Some of these results are doubtful; see the notes after them.", "structure": {"cell": {"a": 7.776, "b": 8.468, "c": 10.903, "alpha": 87.07, "beta": 74.31, "gamma": 66.08}, "sites": [["C", "2i", 0.0179, 0.1054, 0.1578], ["C", "2i", 0.035, 0.6614, 0.6512], ["C", "2i", 0.0727, 0.1618, 0.356], ["C", "2i", 0.087, 0.7179, 0.8474], ["C", "2i", 0.0974, 0.0457, 0.259], ["C", "2i", 0.1142, 0.5999, 0.7527], ["C", "2i", 0.267, 0.9564, 0.4715], ["C", "2i", 0.3146, 0.0424, 0.6697], ["C", "2i", 0.3491, 0.912, 0.5784], ["C", "2i", 0.4056, 0.9931, 0.7685], ["C", "2i", 0.4534, 0.304, 0.3078], ["C", "2i", 0.4671, 0.739, 0.5903], ["C", "2i", 0.4814, 0.1785, 0.218], ["H", "2i", 0.0392, 0.0136, 0.0838], ["H", "2i", 0.0544, 0.5713, 0.5763], ["H", "2i", 0.1789, 0.9077, 0.2607], ["H", "2i", 0.1934, 0.4624, 0.7579], ["H", "2i", 0.1549, 0.2089, 0.5815], ["H", "2i", 0.3103, 0.8503, 0.4011], ["H", "2i", 0.4142, 0.2132, 0.1401], ["H", "2i", 0.4931, 0.6412, 0.519], ["O", "2i", 0.2023, 0.2069, 0.6608], ["N", "2i", 0.1504, 0.1136, 0.4606], ["Br", "2i", 0.1932, 0.6379, 0.9878], ["Br", "2i", 0.3004, 0.5396, 0.289], ["Br", "2i", 0.3756, 0.1701, 0.8816]], "relaxed_in": "r²SCAN+rVV10", "starting_structure": "a measured one from the Crystallography Open Database"}, "values": {"sites": {"C1": {"Vzz_1e21_V_per_m2": 2.66, "asymmetry": 0.19}, "C2": {"Vzz_1e21_V_per_m2": 2.81, "asymmetry": 0.18}, "C3": {"Vzz_1e21_V_per_m2": -2.53, "asymmetry": 0.34}, "C4": {"Vzz_1e21_V_per_m2": -3.46, "asymmetry": 0.57}, "C5": {"Vzz_1e21_V_per_m2": 2.49, "asymmetry": 0.09}, "C6": {"Vzz_1e21_V_per_m2": 2.92, "asymmetry": 0.3}, "C7": {"Vzz_1e21_V_per_m2": 3.38, "asymmetry": 0.2}, "C8": {"Vzz_1e21_V_per_m2": -2.74, "asymmetry": 0.3}, "C9": {"Vzz_1e21_V_per_m2": 1.44, "asymmetry": 0.4}, "C10": {"Vzz_1e21_V_per_m2": 2.95, "asymmetry": 0.79}, "C11": {"Vzz_1e21_V_per_m2": 3.16, "asymmetry": 0.86}, "C12": {"Vzz_1e21_V_per_m2": 2.51, "asymmetry": 0.02}, "C13": {"Vzz_1e21_V_per_m2": 2.47, "asymmetry": 0.27}, "H1": {"Vzz_1e21_V_per_m2": 2.9, "asymmetry": 0.07, "isotope": "2H", "quadrupole_coupling_size_MHz": 0.2, "highest_NQR_line_MHz": 0.154}, "H2": {"Vzz_1e21_V_per_m2": 2.89, "asymmetry": 0.06, "isotope": "2H", "quadrupole_coupling_size_MHz": 0.2, "highest_NQR_line_MHz": 0.153}, "H3": {"Vzz_1e21_V_per_m2": 2.93, "asymmetry": 0.08, "isotope": "2H", "quadrupole_coupling_size_MHz": 0.202, "highest_NQR_line_MHz": 0.156}, "H4": {"Vzz_1e21_V_per_m2": 2.81, "asymmetry": 0.06, "isotope": "2H", "quadrupole_coupling_size_MHz": 0.194, "highest_NQR_line_MHz": 0.149}, "H5": {"Vzz_1e21_V_per_m2": 1.94, "asymmetry": 0.28, "isotope": "2H", "quadrupole_coupling_size_MHz": 0.134, "highest_NQR_line_MHz": 0.11}, "H6": {"Vzz_1e21_V_per_m2": 2.64, "asymmetry": 0.08, "isotope": "2H", "quadrupole_coupling_size_MHz": 0.183, "highest_NQR_line_MHz": 0.141}, "H7": {"Vzz_1e21_V_per_m2": 2.88, "asymmetry": 0.07, "isotope": "2H", "quadrupole_coupling_size_MHz": 0.199, "highest_NQR_line_MHz": 0.153}, "H8": {"Vzz_1e21_V_per_m2": 2.88, "asymmetry": 0.08, "isotope": "2H", "quadrupole_coupling_size_MHz": 0.199, "highest_NQR_line_MHz": 0.153}, "O": {"Vzz_1e21_V_per_m2": 13.4, "asymmetry": 0.33, "isotope": "17O", "quadrupole_coupling_size_MHz": 8.26, "highest_NQR_line_MHz": 2.43}, "N": {"Vzz_1e21_V_per_m2": -7.71, "asymmetry": 0.01, "isotope": "14N", "quadrupole_coupling_size_MHz": 3.81, "highest_NQR_line_MHz": 2.86}, "Br1": {"Vzz_1e21_V_per_m2": 73.4, "asymmetry": 0.07, "Vzz_axis": "towards a neighbouring C", "isotope": "79Br", "quadrupole_coupling_size_MHz": 548, "highest_NQR_line_MHz": 274}, "Br2": {"Vzz_1e21_V_per_m2": 74.6, "asymmetry": 0.04, "Vzz_axis": "towards a neighbouring C", "isotope": "79Br", "quadrupole_coupling_size_MHz": 557, "highest_NQR_line_MHz": 278}, "Br3": {"Vzz_1e21_V_per_m2": 77.7, "asymmetry": 0.14, "Vzz_axis": "towards a neighbouring C", "isotope": "79Br", "quadrupole_coupling_size_MHz": 580, "highest_NQR_line_MHz": 291}}}, "ground_state": {"method": "r²SCAN+rVV10", "program": "dft", "energy_above_hull_meV_per_atom": 293, "magnetic_order": "none"}, "notes_on_the_results": {"notes": ["By Löwdin's projections, Br1's p orbital along the axis of Vzz holds 1.20 electrons, and the two across it 1.94 each on average; Br2's p orbital along the axis of Vzz holds 1.20 electrons, and the two across it 1.94 each on average; Br3's p orbital along the axis of Vzz holds 1.18 electrons, and the two across it 1.94 each on average. These counts move charge from anions to cations, so they compare only between sites with like neighbours, and to about 0.03 electron. In our tests such counts followed large changes of a gradient, but not always those of about 10%.", "Where the asymmetry is near 1, Vzz's sign and axis say little.", "The remaining notes are on the crystal's structure and ground state.", "Its volume ends 5% smaller than in the measured structure from which it began. The calculation leaves out thermal and zero-point expansion."]}, "run_times": {"this_property": ["r²SCAN+rVV10 single point with electric field gradients (52 atoms, 75 k-points): 31 s on 16 vCPUs (Intel Xeon).", "r²SCAN+rVV10 single point (52 atoms, 75 k-points): 79 s on 16 vCPUs (Intel Xeon).", "Together these used 29 vCPU-minutes."]}}